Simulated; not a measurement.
{"material": "MoSi2", "structure_type": "C11b", "space_group": "I4/mmm (139)", "method": "Plane-wave PAW DFT, on a perfect, fully ordered crystal. r²SCAN, PBEsol and RPBE each relaxed it at 0 K within its space group, and searched its primitive cell for a lower electronic or magnetic state. Each keeps its own lattice. The main method is r²SCAN, whose lattice and moments any further method takes, with no such search. Spin–orbit coupling is left out unless it's named. Each film or square line is a flawless single crystal at 295 K, with the bulk's bands, and with walls that are assumed to scatter every electron diffusely. Grain boundaries, liners, surface states and confinement are left out, so the narrowest widths only show that model's limit. It's solved in the relaxation-time approximation, in which each state takes the transport time of the nearest patch of the Fermi surface in the bulk's full Boltzmann solution for scattering by phonons. A mean is over 192 evenly spread orientations, as for long grains in series.", "lab_check": "This model passed its lab check on elemental metals' films. With diffuse faces the main method differed from 16 measured rises in resistivity of thin single-crystal films, of 6 elemental metals and nearly all from one laboratory, by 39% on average (12 too low), where our limit for passing is 50%, and gave about half of the one magnet's. It differed from 12 less certain values by a factor of 1.5 on average. An earlier study of this model missed a stricter limit on more films. Lines are unchecked. No compound has a firm check.", "conventional_cell_by_method": {"r²SCAN": {"a_A": 3.2018, "c_A": 7.8181}, "PBEsol": {"a_A": 3.1904, "c_A": 7.8209}, "RPBE": {"a_A": 3.2311, "c_A": 7.9049}}, "primitive_cell_in_r²SCAN": {"vectors_A": [[-1.6009, 1.6009, 3.9091], [1.6009, -1.6009, 3.9091], [1.6009, 1.6009, -3.9091]], "fractional_sites": [["Mo", 0.0, 0.0, 0.0], ["Si", 0.3353, 0.3353, 0.0], ["Si", 0.6647, 0.6647, 0.0]]}, "largest_difference_from_a_fuller_solution_on_the_Cartesian_axes_at_5_to_20_nm_percent": {"r²SCAN": 3.5, "PBEsol": 3.8, "RPBE": 3.9, "r²SCAN with spin–orbit coupling": 3.2}, "widths_nm": [2, 3, 4, 5, 7, 10, 15, 20, 30, 50], "mean_resistivity_uohm_cm": {"r²SCAN": {"bulk": 16.1, "film": [135.0, 99.9, 81.5, 69.9, 56.1, 45.1, 36.0, 31.1, 26.1, 21.9], "line": [321.0, 220.0, 170.0, 139.0, 104.0, 77.7, 57.0, 46.5, 36.1, 27.7]}, "PBEsol": {"bulk": 15.7, "film": [123.0, 91.4, 74.7, 64.2, 51.7, 41.7, 33.5, 29.1, 24.6, 20.9], "line": [285.0, 196.0, 151.0, 125.0, 93.6, 70.2, 51.9, 42.6, 33.3, 25.9]}, "RPBE": {"bulk": 17.8, "film": [133.0, 99.0, 81.1, 69.8, 56.3, 45.6, 36.8, 32.1, 27.3, 23.3], "line": [306.0, 211.0, 163.0, 134.0, 101.0, 75.9, 56.3, 46.4, 36.5, 28.6]}, "r²SCAN with spin–orbit coupling": {"bulk": 16.1, "film": [135.0, 100.0, 81.9, 70.3, 56.4, 45.3, 36.1, 31.3, 26.2, 22.0], "line": [323.0, 221.0, 170.0, 140.0, 105.0, 78.0, 57.2, 46.8, 36.2, 27.8]}}, "least_and_most_of_the_orientations_tried_in_r²SCAN_uohm_cm": {"film": {"5 nm": [21.1, 101.0], "10 nm": [18.0, 61.0], "20 nm": [15.7, 39.1]}, "line": {"5 nm": [33.0, 172.0], "10 nm": [24.8, 93.3], "20 nm": [19.4, 53.7]}}, "by_top_face_in_r²SCAN_uohm_cm": {"(001), with the current along [100]": {"film": {"5 nm": 31.5, "10 nm": 26.3, "20 nm": 23.0}, "line": {"5 nm": 105.0, "10 nm": 64.3, "20 nm": 42.1}}, "(001), with the current at right angles to [100]": {"film": {"5 nm": 31.5, "10 nm": 26.3, "20 nm": 23.0}, "line": {"5 nm": 105.0, "10 nm": 64.3, "20 nm": 42.1}}, "(100), with the current along [010]": {"film": {"5 nm": 63.6, "10 nm": 44.9, "20 nm": 33.3}, "line": {"5 nm": 105.0, "10 nm": 64.3, "20 nm": 42.1}}, "(100), with the current at right angles to [010]": {"film": {"5 nm": 21.1, "10 nm": 18.0, "20 nm": 15.7}, "line": {"5 nm": 33.0, "10 nm": 24.8, "20 nm": 19.4}}, "(110), with the current along [1-11]": {"film": {"5 nm": 38.3, "10 nm": 27.5, "20 nm": 21.1}, "line": {"5 nm": 133.0, "10 nm": 72.5, "20 nm": 42.2}}, "(110), with the current at right angles to [1-11]": {"film": {"5 nm": 61.0, "10 nm": 40.9, "20 nm": 29.4}, "line": {"5 nm": 169.0, "10 nm": 91.9, "20 nm": 53.1}}, "(101), with the current along [010]": {"film": {"5 nm": 73.9, "10 nm": 48.9, "20 nm": 34.5}, "line": {"5 nm": 107.0, "10 nm": 65.7, "20 nm": 43.1}}, "(101), with the current at right angles to [010]": {"film": {"5 nm": 71.6, "10 nm": 43.9, "20 nm": 28.7}, "line": {"5 nm": 93.0, "10 nm": 54.3, "20 nm": 33.9}}, "(111), with the current along [1-10]": {"film": {"5 nm": 69.6, "10 nm": 46.3, "20 nm": 33.0}, "line": {"5 nm": 94.0, "10 nm": 58.8, "20 nm": 39.6}}, "(111), with the current at right angles to [1-10]": {"film": {"5 nm": 53.4, "10 nm": 34.6, "20 nm": 24.0}, "line": {"5 nm": 86.9, "10 nm": 49.1, "20 nm": 30.3}}}, "mean_resistivity_of_a_10_nm_line": {"range_across_methods_as_percent_of_their_mean": 10.0, "over_copper's_in_the_same_functional": {"r²SCAN": 9.56, "PBEsol": 8.75, "RPBE": 8.75, "r²SCAN with spin–orbit coupling": 9.61}}, "mean_resistivity_of_a_5_nm_line": {"range_across_methods_as_percent_of_their_mean": 11.0, "over_copper's_in_the_same_functional": {"r²SCAN": 9.59, "PBEsol": 8.68, "RPBE": 8.69, "r²SCAN with spin–orbit coupling": 9.63}}, "run_times": ["r²SCAN relaxation of the crystal, with a search for lower electronic states, in the DFT code (3 atoms): 209 s on 16 vCPUs (AMD EPYC).", "PBEsol relaxation of the crystal, with a search for lower electronic states, in the DFT code (3 atoms): 33 s on one H200.", "RPBE relaxation of the crystal, with a search for lower electronic states, in the DFT code (3 atoms): 28 s on one H200.", "r²SCAN phonons and phonon-limited resistivity, in the DFT code (3 atoms): 969 s on 32 vCPUs (AMD EPYC).", "PBEsol phonons and phonon-limited resistivity, in the DFT code (3 atoms): 770 s on 32 vCPUs (AMD EPYC).", "RPBE phonons and phonon-limited resistivity, in the DFT code (3 atoms): 552 s on 32 vCPUs (AMD EPYC).", "r²SCAN with spin–orbit coupling phonons and phonon-limited resistivity, in the DFT code (3 atoms): 3,986 s on 32 vCPUs (AMD EPYC)."]}